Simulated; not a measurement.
{"formula": "K2Be2Si3O9", "space_group": "P2_1/c", "property": "elastic stiffness", "method": {"name": "r²SCAN, from the stresses under strains of about 1% with the atoms relaxed, at 0 K", "program": "dft", "known_error": "In our tests of r²SCAN on semiconductors and insulators without moments, the bulk modulus was typically 6% from the measured one (167 crystals), and the shear modulus 4%, mostly too high (57)."}, "notes": ["The constants are the independent ones, in Voigt's notation, with x along a and y in the plane of a and b.", "The first three moduli are a polycrystal's, as Hill's means of Reuss's and Voigt's bounds, and they give the sound speeds and the Debye temperature. The hydrostatic bulk modulus is a single crystal's, in the limit of zero pressure. The minimum conductivity is Cahill's estimate of what vibrations alone would carry in the same solid fully disordered, at high temperature, and isn't the crystal's.", "An elastically stable crystal can still have unstable vibrations.", "The remaining notes are on the crystal's structure and ground state.", "The gap in r²SCAN is typically 20 to 30% too narrow, by our tests."], "structure": {"cell": {"a": 10.213, "b": 6.909, "c": 12.119, "beta": 106.83}, "sites": [["K", "4e", 0.0394, 0.1283, 0.3565], ["K", "4e", 0.4401, 0.6111, 0.8525], ["Be", "4e", 0.0703, 0.5907, 0.4577], ["Be", "4e", 0.4358, 0.5725, 0.5575], ["Si", "4e", 0.2429, 0.1809, 0.1269], ["Si", "4e", 0.2576, 0.0314, 0.8183], ["Si", "4e", 0.2617, 0.6141, 0.0799], ["O", "4e", 0.0994, 0.0731, 0.0667], ["O", "4e", 0.1211, 0.6984, -0.0008], ["O", "4e", 0.123, 0.5063, 0.3561], ["O", "4e", 0.2421, 0.2461, 0.7563], ["O", "4e", 0.2594, 0.1221, 0.555], ["O", "4e", 0.264, 0.626, 0.2173], ["O", "4e", 0.3739, 0.049, 0.1406], ["O", "4e", 0.3983, 0.0187, 0.9219], ["O", "4e", 0.3984, 0.7021, 0.0599]], "relaxed_in": "r²SCAN", "starting_structure": "a measured one from the Crystallography Open Database"}, "values": {"bulk_modulus_GPa": 78.9, "shear_modulus_GPa": 50.0, "young_modulus_GPa": 124, "poisson_ratio": 0.24, "elastically_stable": true, "elastic_constants_GPa": {"C11": 133, "C12": 46.9, "C13": 57.6, "C22": 150, "C23": 37.5, "C33": 151, "C44": 62.4, "C55": 45.7, "C66": 51.3, "C15": -19.2, "C25": 1.0, "C35": -6.2, "C46": -1.3}, "density_g_per_cm3": 2.63, "hydrostatic_bulk_modulus_GPa": 78.1, "bulk_modulus_bounds_GPa": [78.1, 79.7], "shear_modulus_bounds_GPa": [48.6, 51.3], "universal_anisotropy_index": 0.3, "bulk_over_shear_modulus": 1.58, "young_moduli_along_x_y_z_GPa": [96.9, 129, 124], "linear_compressibilities_along_x_y_z_per_TPa": [4.69, 4.22, 3.88], "longitudinal_sound_speed_km_per_s": 7.44, "transverse_sound_speed_km_per_s": 4.36, "mean_sound_speed_km_per_s": 4.83, "debye_temperature_K": 615, "minimum_lattice_thermal_conductivity_W_per_m_K": 1.6}, "ground_state": {"method": "r²SCAN", "program": "dft", "energy_above_hull_meV_per_atom": 0, "magnetic_order": "none"}, "run_times": {"this_property": ["r²SCAN relaxation in a fixed cell for the elastic constants, 9 runs (64 atoms, 32 k-points): from 29 s to 1.7 min (both of those: 5 steps) on 16 vCPUs, summing to 9.2 min."]}}